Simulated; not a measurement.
{"step": "NH2N* → NHN* + H*", "face": "Mo(111)", "about": "Part of a network of reactions for the thermal atomic layer deposition of Mo on itself. The slab was cut from the crystal at rev-vdW-DF2's lattice (a = 3.149 Å), and is 9.7 Å thick, with its lowest 50% of atoms held. In rev-vdW-DF2 its surface energy is 8% above that of the lowest face that was tried, (110). In rev-vdW-DF2's tests of this slab with Cl, CO and an adatom, a finer k-mesh than the energies' moved an energy of adsorption by up to 0.03 eV (1.5%), a wider cell (where the site was the same) by 0.010 eV (0.6%), and more held layers by 0.06 eV (3.7%), where the percentages are of those energies' mean size.", "method": "Plane-wave PAW DFT in our DFT code. rev-vdW-DF2 made the structures and vibrations, from starts that learned potentials proposed, and r²SCAN+rVV10, optB88-vdW and RPBE are single points on those structures. optB88-vdW is close kin to rev-vdW-DF2, so their agreement shows little, and RPBE has no dispersion, so it binds large fragments too weakly. A star marks what is adsorbed. Each fragment is alone in its cell on a clean face, where a film that grows is crowded and rough. Energies are electronic, with no zero-point energy unless they say so. The slab is Mo84, with its lowest 42 atoms held, in a cell of 1.20 nm² by 25 Å, with a dipole correction. Its k-mesh is 2×2 shifted for structures and 3×3 shifted for energies, which are extrapolated from a Gaussian smearing of 0.2 eV. Each energy had a search for lower electronic states. rev-vdW-DF2's also tested for a magnet, and the other methods have spin only where it found one. Wavenumbers are with the slab held still, so by the reduced mass the stretch of a bond to one of its atoms is too low, by up to about half where that atom is much the lighter. Reactants and products are each at their lowest found, and apart, from runs that aren't among those timed here. Atoms count as bonded within 1.22 times the sum of their covalent radii plus 0.1 Å, and hollows of different stacking aren't told apart.", "search": "The learned potential PET-MAD began 18 scans and 40 guesses with the bonds half made, and refined the lowest, which it also tried at 24 other places. Another learned potential climbed from 32 copies of the lowest tops. DFT tried 2 of the lowest paths, and a lower one may exist. Moves between sites and conformers are taken to be faster than the step. One calculator jumped between all these structures, which is the likely cause of any warning on its trajectory's energy.", "known_errors": ["Against 15 barriers of small molecules on Ru, Rh, Ir and NiAl, derived from measurements (three are those of functionals that match molecular beams, one of them RPBE), the mean absolute error was 0.41 eV (46% of the mean size) in rev-vdW-DF2, 0.50 (55%) in r²SCAN+rVV10, 0.35 (39%) in optB88-vdW and 0.16 (18%) in RPBE. On average rev-vdW-DF2 put the 7 from the gas 0.56 eV (77%) too low, the 5 splittings on the surface 0.29 eV (31%) too low and the 3 recombinations 0.28 eV (22%) too high. In rev-vdW-DF2, 29 differences between them of over 0.2 eV (0.87 on average) were 58% off, and 86% had the right sign. So rev-vdW-DF2 missed our pass mark (0.2 eV and 25%, with differences under 50% off and 85% right in sign). RPBE met it. Trends between faces are barely tested. No measured case had a halogen, a precursor or a large ligand, or was on Mo or a silicide.", "A random 162 steps were searched again on PET-MAD alone, about three times as hard and from another seed. In rev-vdW-DF2 its top was over 0.1 eV lower (about 14% of a typical barrier) in 24, and that much higher in 11. Only 10 of the lower ones were converged saddles that lead to the products, and those were at most 0.5 eV lower.", "As a test of the program alone, VASP made r²SCAN+rVV10 single points on the same structures for 1099 steps of smaller fragments without spin. Its barriers differed from our DFT code's by a mean 0.004 eV (0.6% of their mean size), and by at most 0.03."], "outcome": "The top is a saddle that was converged on DFT's forces, with a negative curvature along its mode. DFT relaxations from its two sides gave the structures before and after it. Those could stop at 0.05 eV/Å, so either may be a shelf and no true minimum.", "top_above_the_reactants_eV": {"rev-vdW-DF2": 0.83, "r²SCAN+rVV10": 0.87, "optB88-vdW": 0.83, "RPBE": 0.72, "range": "0.15 eV, 18% of their mean size (0.04 eV without RPBE)"}, "reaction_energy_eV": {"rev-vdW-DF2": -0.33, "r²SCAN+rVV10": -0.42, "optB88-vdW": -0.34, "RPBE": -0.23, "range": "0.19 eV, 58% of their mean size (0.09 eV without RPBE)", "signs": "agree"}, "rates": {"about": "By transition-state theory, at kT/h over the highest in free energy of the top and the two sides, with no tunnelling, diffusion or count of equivalent paths. Where two fragments meet, a constant is per site, and is to be multiplied by both coverages. The adsorbate's atoms vibrate harmonically on a rigid slab, with imaginary modes and those under 50 cm⁻¹ raised to that, which understates the entropy of what is loosely bound.", "°C": [200, 300, 400], "forward": {"rev-vdW-DF2_zero_point_change_to_the_top_eV": -0.21, "rev-vdW-DF2_prefactor_over_the_top_at_300_°C_per_s": "1.1e+13", "log10_rate_constant_per_s": {"rev-vdW-DF2": [6.3, 7.6, 8.5], "r²SCAN+rVV10": [6.0, 7.3, 8.2], "optB88-vdW": [6.4, 7.6, 8.5], "RPBE": [7.6, 8.6, 9.3], "range": [1.6, 1.3, 1.1], "range_without_RPBE": [0.4, 0.3, 0.3]}}, "backward": {"rev-vdW-DF2_zero_point_change_to_the_top_eV": -0.01, "rev-vdW-DF2_prefactor_over_the_top_at_300_°C_per_s": "7.2e+12", "log10_rate_constant_per_s": {"rev-vdW-DF2": [0.6, 2.8, 4.3], "r²SCAN+rVV10": [-0.8, 1.6, 3.3], "optB88-vdW": [0.5, 2.7, 4.2], "RPBE": [2.8, 4.6, 5.8], "range": [3.6, 3.0, 2.5], "range_without_RPBE": [1.4, 1.2, 1.0]}}}, "in_rev-vdW-DF2": {"apart": {"NH2N*": "N to 4 Mo; N to 1 Mo", "H*": "H to 2 Mo", "NHN*": "N to 4 Mo; N to 3 Mo"}, "along_the_path": {"before": {"eV_against_the_top_on_the_structures_mesh": -0.57, "parting_N2–H3_Å": 1.03, "bonded": "N to 2 Mo; N to 1 Mo"}, "top": {"eV_against_the_top_on_the_structures_mesh": 0.0, "parting_N2–H3_Å": 1.35, "bonded": "N to 2 Mo; N to 1 Mo; H to 1 Mo"}, "after": {"eV_against_the_top_on_the_structures_mesh": -1.03, "parting_N2–H3_Å": 2.98, "bonded": "N to 2 Mo; N to 1 Mo; H to 2 Mo"}}, "at_the_top": {"bonds_to_the_slab_Å": {"N1–Mo(s)": [2.02, 2.05], "N2–Mo(s)": [2.2], "H3–Mo(s)": [2.08]}, "own_bonds_Å": {"N1–N2": 1.36, "N2–H3": 1.35, "N2–H4": 1.03}, "bader_charge_e": -1.06, "bader_charges_e": {"N1": -0.77, "N2": -0.68, "H3": 0.02, "H4": 0.37}, "work_function_eV": {"clean": 4.27, "with_it": 4.05}, "d_band_centre_of_the_bonded_atoms_when_clean_eV": -0.13, "largest_move_of_a_slab_atom_Å": 0.16, "wavenumbers_cm-1": "1248i 153 273 353 390 431 626 909 1040 1102 1281 3290", "structure_Å": "N1 0.00 0.00 1.04; N2 0.81 0.95 1.57; H3 1.94 1.00 0.85; H4 1.18 0.72 2.51; Mo(s) -0.95 0.61 -0.68; Mo(s) 0.03 -1.81 0.13; Mo(s) 0.83 2.58 0.09"}}, "run_times": ["a search for a fragment's poses with the learned potential PET-MAD (88 atoms): 107 s on 16 vCPUs (AMD EPYC).", "a search for a step's saddles with the learned potential PET-MAD (88 atoms): 841 s on 16 vCPUs (AMD EPYC).", "rev-vdW-DF2 search for a saddle and its ends in our DFT code, with the learned potential PET-MAD choosing the steps (88 atoms): 774 s on 16 vCPUs (AMD EPYC).", "rev-vdW-DF2 relaxation of a slab in our DFT code (84 atoms): 71 s on 16 vCPUs (Intel Xeon).", "rev-vdW-DF2 single point on a slab in our DFT code, with a search for lower electronic states, 3 runs (84 to 88 atoms): 55 to 929 s each on 16 vCPUs (AMD EPYC, Intel Xeon).", "r²SCAN+rVV10 single point on a slab in our DFT code, with a search for lower electronic states, 2 runs (84 to 88 atoms): 183 to 267 s each on 16 vCPUs (AMD EPYC).", "optB88-vdW single point on a slab in our DFT code, with a search for lower electronic states, 2 runs (84 to 88 atoms): 81 to 94 s each on 16 vCPUs (AMD EPYC, Intel Xeon).", "RPBE single point on a slab in our DFT code, with a search for lower electronic states, 2 runs (84 to 88 atoms): 72 to 168 s each on 16 vCPUs (AMD EPYC, Intel Xeon).", "searches for saddles and their ends with a learned potential, and not DFT (88 atoms): 12 s on one shared H100.", "rev-vdW-DF2 force constants of an adsorbate by finite differences in our DFT code (88 atoms): 632 s on 16 vCPUs (AMD EPYC)."]}